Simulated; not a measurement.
{"formula": "NaSrGaP2", "space_group": "C2/m", "property": "effective masses", "method": {"name": "r²SCAN+rVV10 without spin–orbit coupling or phonons, as the bare bands' conductivity masses, averaged over each edge's carriers at 300 K", "program": "The DFT code and BoltzTraP2 26.3.1", "known_error": "In our tests against HSE06 with spin–orbit coupling, r²SCAN's mean masses were 8% off for the electrons of 12 semiconductors and 13% off for the holes of nine, which were mostly too light."}, "notes": ["A carrier's mass is the harmonic mean over directions.", "The distance to the next band is the least at one k-point, among the states within 0.1 eV of the edge."], "caution": "The crystal's structure or ground state is in some doubt; see the notes after the results.", "values": {"electron_mass_mₑ": 0.19, "electron_masses_by_direction_mₑ": {"along b": 0.13, "at 14° from the normal to the bc plane": 0.24, "at 14° from c": 0.25}, "electron_density_of_states_mass_mₑ": 0.19, "effective_density_of_conduction_states_at_300_K_per_cm3": 2e+18, "conduction_bottom_at": "Γ", "distance_to_the_next_conduction_band_eV": 0.42, "hole_mass_mₑ": 0.52, "hole_masses_by_direction_mₑ": {"along b": 0.2, "at 5° from the normal to the ab plane": 1.4, "at 5° from a": 14}, "hole_density_of_states_mass_mₑ": 1.7, "effective_density_of_valence_states_at_300_K_per_cm3": 5.6e+19, "valence_top_at": "Γ", "distance_to_the_next_valence_band_eV": 0.1}, "structure": {"cell": {"a": 15.04, "b": 4.105, "c": 10.315, "beta": 129.89}, "sites": [["Na", "4i", 0.1479, 0, 0.3976], ["Sr", "4i", 0.2873, 0, 0.8635], ["Ga", "4i", 0.4572, 0, 0.3173], ["P", "4i", 0.0835, 0, 0.8527], ["P", "4i", 0.3476, 0, 0.4149]], "relaxed_in": "r²SCAN+rVV10", "starting_structure": "a calculated one from the Alexandria database"}, "ground_state": {"method": "r²SCAN+rVV10", "program": "dft", "energy_above_hull_meV_per_atom": 89, "magnetic_order": "none"}, "notes_on_the_results": {"notes": ["The remaining notes are on the crystal's structure and ground state.", "At its size, the gap in r²SCAN+rVV10 is typically 20 to 40% too narrow, by our tests, and can be under half the real one."]}, "run_times": {"this_property": ["r²SCAN+rVV10 single point with band energies, 6 runs (10 atoms, 96 k-points): from 9 s (bands at 147 k-points) to 17 s (bands at 320 k-points) on 16 vCPUs (Intel Xeon), summing to 75 s.", "r²SCAN+rVV10 single point with band energies (10 atoms, 96 k-points, bands at 1 k-point): 11 s on 4 vCPUs (Intel Xeon).", "BoltzTraP2, band interpolation and Boltzmann transport (10 atoms, 5 bands, 531 irreducible k-points): 24 s on 4 vCPUs (Intel Xeon).", "Together these used 22 vCPU-minutes."]}}